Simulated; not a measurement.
{"formula": "AgGa5", "space_group": "P4/mmm", "property": "plasma frequency and Fermi velocity", "method": {"name": "r²SCAN", "program": "The DFT code and BoltzTraP2 26.3.1", "known_error": "In our tests on 28 metals, its plasma frequencies missed the measured ones by 13% in the median and were mostly too high, most of all in the magnets Fe and FeSn, at 1.7 and 2.6 times the measured."}, "notes": ["BoltzTraP2 interpolated the bands from 3168 irreducible k-points. The sums over the Fermi surface are at 300 K, without spin–orbit coupling. The plasma frequency is Drude's, unscreened. All electrons are taken to have one mean free path λ, which isn't calculated. Correlations that make electrons heavier are left out."], "structure": {"cell": {"a": 2.965, "c": 11.931}, "sites": [["Ag", "1a", 0, 0, 0], ["Ga", "1d", 0.5, 0.5, 0.5], ["Ga", "2g", 0, 0, 0.332], ["Ga", "2h", 0.5, 0.5, 0.166]], "relaxed_in": "r²SCAN", "starting_structure": "a calculated one from the Alexandria database"}, "values": {"plasma_frequency_eV": 10.11, "rms_fermi_velocity_1e5_m_per_s": 13.9, "resistivity_times_mean_free_path_1e-16_ohm_m2": 7.05, "lowest_plasma_frequency_eV": 8.25, "highest_plasma_frequency_eV": 10.92, "resistivity_times_mean_free_path_along_best_axis_1e-16_ohm_m2": 6.11, "resistivity_times_mean_free_path_along_worst_axis_1e-16_ohm_m2": 10.1}, "ground_state": {"method": "r²SCAN", "program": "dft", "energy_above_hull_meV_per_atom": 125, "magnetic_order": "none"}, "notes_on_the_results": {"notes": ["The plasma frequency is 10.92 eV in the ab plane and 8.25 along c, with a root mean square of 10.11. On their own k-mesh, these sums have 0.36 states per eV and atom at the Fermi level.", "The resistivity times λ is 6.11 × 10⁻¹⁶ Ω m² in the ab plane and 10.1 along c, with a harmonic mean of 7.05."]}, "run_times": {"this_property": ["r²SCAN single point with band energies, 6 runs (6 atoms, 400 k-points): from 13 s (bands at 84 k-points) to 26 s (bands at 320 k-points) on 4 vCPUs (AMD EPYC), summing to 2.1 min.", "r²SCAN single point with band energies, 4 runs (6 atoms, 400 k-points): from 9 s (bands at 468 k-points) to 13 s (bands at 1,584 k-points) on 16 vCPUs, summing to 48 s.", "BoltzTraP2, band interpolation and Boltzmann transport, 4 runs (6 atoms, 7 bands): from 10 s (198 irreducible k-points) to 16 s (1,224 irreducible k-points) on 4 vCPUs (AMD EPYC), summing to 51 s.", "BoltzTraP2, band interpolation and Boltzmann transport (6 atoms, 7 bands, 3,168 irreducible k-points): 48 s on 32 vCPUs (AMD EPYC).", "Together these used 50 vCPU-minutes."]}}